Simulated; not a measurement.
{"material": "amorphous SiO₂/largely crystalline HfO₂ with an oxide layer of 50% Ga and 50% V", "family": "dipole layers between amorphous silica and largely crystalline hafnia", "design": {"dopant": "V", "codopant": "Ga", "share": 50}, "added_cations_1e14_per_cm2": {"Ga": 3.63, "V": 3.63}, "method": "Learned potentials made this structure. NEP89 quenched the two films, and PET-MAD relaxed them, and then, with every mass set to 25 u, melted the middle of the stack at 5000 K, held it at 3200 K for 4.5 ps, cooled it to 1400 K in 9 ps and then to 100 K, and relaxed it. r²SCAN at 500 eV (PAW, Γ point, dipole correction) then relaxed it for up to 12 steps, towards 0.12 eV/Å. Atoms tagged 0 stayed where the potentials put them, and those tagged 2 moved as one body. The undoped stacks' and crystalline oxides' values were calculated beforehand in the DFT code, with the same PAW files. A threshold shift is the vacuum step of a blank, which is the same stack with a layer of HfO₂, less this stack's.", "check_against_measurements": "This method missed its check: for six elements, differences between mean shifts were 0.32 V off, where 0.25 was allowed and predicting no change gives 0.44. That supports a large change's direction, and not its size. The other quantities are unchecked. No measured shift was compared for Ga. No measured shift was compared for V.", "limits": "There is no silicon channel, gate metal or fixed charge, and the layer was put at the interface by hand. The potentials have no explicit long-range electrostatics. PET-MAD's energies favour large dipoles more than r²SCAN's do, so it probably exaggerates differences between layers. The slab's free faces can set its gap. The melt's height is fixed by an assumed volume for each oxide, which the added thickness mostly repeats.", "note": "This is one small glass. Its step scatters from glass to glass by 0.6 to 1.2 V, depending on the layer, so only the mean of many is a prediction. A state's shares are as the DFT code divides it among the atoms, and another division would give other shares.", "zero_of_the_shifts": "The blank only adds HfO₂ to HfO₂, which should shift nothing, yet its vacuum step lies 0.26 ± 0.05 V from that of the stack with no layer, for an unknown cause. So the zero of these shifts is unsure by about that much, and those from the blank were mostly more negative than the measured ones. This layer's mean shift is negative from the blank and positive from the stack with no layer, so the calculation doesn't show which way it moves a threshold.", "threshold_shift_of_all_cells_V": {"mean": -0.063, "standard_error": 0.073, "cells": 124, "mean_from_the_stack_with_no_layer": 0.216}, "left_out_of_the_mean_because": "the gap was under 0.2 eV", "r2SCAN": {"vacuum_step_hafnia_less_silica_eV": -3.764, "slab_gap_eV": 0.046, "highest_filled_state_shares": {"O": 0.96, "Si": 0.02, "Hf": 0.0, "Ga": 0.01, "V": 0.01}, "lowest_empty_state_shares": {"O": 0.26, "Si": 0.0, "Hf": 0.02, "Ga": 0.0, "V": 0.71}, "threshold_shift_V": 2.88, "largest_force_left_eV_per_angstrom": 0.623, "dopants": {"Ga": {"effective_coordination_number": 4.48, "oxygen_bond_angstrom": 1.904, "share_of_its_oxygens_on_Si": 0.28, "share_of_its_oxygens_on_Hf": 0.67}, "V": {"effective_coordination_number": 3.79, "oxygen_bond_angstrom": 1.716, "share_of_its_oxygens_on_Si": 0.12, "share_of_its_oxygens_on_Hf": 0.69}}, "Si_O_Si_bridges": 44, "oxygens_on_one_Si": 8, "O_O_bonds": 0}, "structure_from_the_learned_potentials": {"cell_angstrom": [10.5, 10.5, 29.0], "elements": "O Si O O O O Si O O O Si O O Si O O Si Si Si O O Si O O O Si Si O Si O O O Si O O Si Si O O Si O Si O Si O O O O Si Si O O Si O O Si O O Si O O O O O O O Si O O O Si O O O Hf O O O O O Hf O O Hf O O Hf O O O Hf O O O Hf O O O Hf O Hf O O O O O O O O O O O Hf O O Hf Hf Hf O O Hf O O Hf Hf Hf Hf Hf Hf Hf O O O Hf Hf Hf O O O O O O Hf O O Ga O O O Ga O V O Ga O O O V O O V O V O O O Ga O", "tags": "010010001011001101110100101100110100100110001000000100100001011101101111112212221112112212212112212111222112122222112122222121222111111121111212111111111111111111111111", "positions_angstrom": [[7.891, 5.193, 6.242], [9.362, 1.765, 10.28], [6.822, 0.282, 7.972], [1.609, 0.13, 7.922], [1.828, 1.519, 10.208], [0.536, 1.276, 5.801], [8.693, 3.921, 6.906], [8.406, 7.182, 7.943], [3.188, 8.974, 11.944], [0.491, 7.145, 7.836], [9.053, 4.61, 10.016], [7.836, 1.78, 9.772], [2.058, 3.404, 5.292], [9.74, 7.282, 8.882], [9.831, 6.049, 9.982], [7.092, 8.974, 9.823], [4.563, 2.6, 8.181], [1.916, 8.804, 12.9], [3.001, 6.525, 14.541], [7.618, 4.764, 10.68], [5.439, 8.671, 7.675], [9.744, 9.36, 11.242], [3.94, 5.146, 5.154], [1.858, 6.798, 5.563], [3.052, 4.789, 9.555], [4.308, 0.776, 5.852], [6.226, 5.577, 10.693], [0.541, 8.926, 12.098], [6.03, 9.64, 8.826], [7.02, 7.79, 5.769], [5.764, 9.387, 12.093], [3.85, 0.902, 11.813], [7.302, 1.797, 8.238], [9.859, 8.658, 9.762], [4.41, 7.724, 5.408], [0.564, 7.515, 6.239], [6.954, 8.529, 11.384], [9.622, 7.086, 5.612], [4.414, 2.258, 5.103], [3.186, 2.066, 10.907], [9.666, 0.504, 11.254], [1.221, 1.483, 8.725], [6.127, 2.892, 8.278], [3.434, 6.524, 5.889], [2.585, 5.818, 15.935], [3.928, 3.719, 7.226], [5.436, 10.142, 5.495], [4.317, 1.161, 7.444], [8.194, 6.815, 6.363], [3.628, 3.622, 5.637], [8.135, 2.38, 6.954], [1.909, 7.477, 13.84], [0.884, 2.815, 6.221], [3.536, 6.479, 7.499], [10.129, 1.434, 8.898], [1.424, 10.497, 6.301], [8.848, 4.271, 8.467], [2.868, 0.084, 5.564], [5.616, 8.594, 6.058], [9.75, 3.299, 10.743], [0.703, 9.109, 5.982], [6.61, 6.978, 11.434], [2.854, 3.338, 11.851], [4.746, 10.006, 9.795], [10.112, 3.799, 6.133], [4.147, 2.431, 9.7], [3.931, 6.059, 9.021], [1.507, 2.741, 7.738], [5.579, 5.796, 9.184], [8.415, 8.831, 12.014], [4.394, 9.913, 11.392], [3.619, 6.978, 10.351], [1.306, 3.736, 14.309], [8.484, 5.925, 18.385], [9.975, 0.79, 22.367], [8.227, 10.174, 22.08], [9.99, 1.003, 20.194], [6.475, 9.852, 23.892], [8.226, 7.45, 21.888], [8.223, 2.2, 21.881], [0.81, 3.131, 16.042], [6.541, 3.511, 19.845], [8.259, 3.321, 17.972], [4.724, 8.704, 23.469], [10.012, 6.299, 20.342], [4.39, 9.515, 19.226], [1.224, 8.706, 23.473], [1.224, 4.928, 22.083], [4.877, 1.501, 18.119], [4.724, 10.175, 22.078], [8.224, 3.451, 23.467], [2.872, 3.34, 16.67], [8.225, 4.925, 22.081], [2.844, 3.763, 19.717], [8.206, 7.356, 19.794], [2.976, 2.159, 23.836], [2.979, 7.41, 23.845], [9.51, 1.978, 16.106], [6.474, 6.039, 22.372], [3.02, 1.211, 20.17], [10.193, 10.345, 18.386], [0.272, 9.735, 16.515], [4.722, 4.927, 22.081], [6.471, 7.411, 23.84], [6.474, 2.159, 23.834], [2.99, 6.7, 20.214], [6.513, 3.793, 16.413], [4.721, 7.452, 21.885], [1.512, 9.376, 19.143], [4.722, 2.201, 21.881], [9.971, 2.158, 23.84], [1.224, 10.176, 22.08], [2.974, 0.79, 22.366], [1.221, 7.454, 21.89], [9.662, 8.6, 19.251], [8.237, 2.21, 19.714], [8.226, 8.704, 23.471], [2.744, 5.072, 17.823], [2.973, 9.852, 23.893], [1.221, 2.203, 21.883], [4.723, 3.451, 23.466], [9.976, 9.85, 23.896], [9.972, 7.408, 23.849], [1.117, 7.57, 19.795], [9.974, 6.041, 22.374], [1.185, 2.551, 19.752], [1.223, 3.454, 23.469], [6.476, 0.788, 22.365], [2.973, 6.042, 22.373], [6.23, 10.353, 18.501], [6.727, 8.686, 19.513], [6.384, 6.415, 16.795], [6.443, 0.998, 20.224], [4.788, 2.755, 16.461], [4.78, 7.637, 19.786], [4.616, 2.699, 19.802], [6.474, 4.6, 23.894], [6.351, 6.239, 20.061], [8.192, 0.537, 18.325], [9.887, 3.561, 19.995], [4.728, 4.236, 18.152], [9.974, 4.599, 23.897], [6.777, 4.758, 18.209], [2.972, 4.6, 23.896], [3.297, 5.482, 13.32], [2.949, 3.668, 13.634], [4.549, 3.138, 14.392], [2.032, 9.921, 14.076], [4.144, 6.994, 17.905], [3.491, 5.288, 11.327], [5.95, 1.319, 15.436], [5.182, 7.524, 16.55], [0.877, 3.929, 17.989], [2.884, 0.017, 18.661], [1.603, 1.396, 15.502], [5.854, 9.048, 16.878], [4.359, 7.387, 15.001], [8.405, 3.256, 15.979], [1.218, 1.259, 18.225], [3.044, 10.077, 16.816], [1.722, 10.277, 15.738], [7.764, 3.104, 14.316], [6.205, 2.3, 14.017], [9.531, 4.464, 15.898], [5.219, 4.764, 11.627], [6.352, 1.513, 12.671], [10.082, 5.041, 18.796], [1.102, 6.303, 18.31]]}, "structure_after_r2SCAN": {"cell_angstrom": [10.5, 10.5, 29.0], "elements": "O Si O O O O Si O O O Si O O Si O O Si Si Si O O Si O O O Si Si O Si O O O Si O O Si Si O O Si O Si O Si O O O O Si Si O O Si O O Si O O Si O O O O O O O Si O O O Si O O O Hf O O O O O Hf O O Hf O O Hf O O O Hf O O O Hf O O O Hf O Hf O O O O O O O O O O O Hf O O Hf Hf Hf O O Hf O O Hf Hf Hf Hf Hf Hf Hf O O O Hf Hf Hf O O O O O O Hf O O Ga O O O Ga O V O Ga O O O V O O V O V O O O Ga O", "tags": "010010001011001101110100101100110100100110001000000100100001011101101111112212221112112212212112212111222112122222112122222121222111111121111212111111111111111111111111", "positions_angstrom": [[7.891, 5.193, 6.242], [9.34, 1.8, 10.272], [6.822, 0.282, 7.972], [1.609, 0.13, 7.922], [1.854, 1.507, 10.215], [0.536, 1.276, 5.801], [8.693, 3.921, 6.906], [8.406, 7.182, 7.943], [2.983, 9.256, 11.789], [0.491, 7.145, 7.836], [9.05, 4.618, 10.01], [7.816, 1.818, 9.773], [2.058, 3.404, 5.292], [9.74, 7.282, 8.882], [9.807, 6.064, 9.993], [7.035, 8.919, 9.83], [4.563, 2.6, 8.181], [1.793, 8.962, 12.803], [2.96, 6.764, 14.355], [7.606, 4.723, 10.67], [5.439, 8.671, 7.675], [9.594, 9.403, 11.224], [3.94, 5.146, 5.154], [1.858, 6.798, 5.563], [2.935, 4.933, 9.613], [4.308, 0.776, 5.852], [6.208, 5.515, 10.676], [0.366, 9.077, 12.148], [6.03, 9.64, 8.826], [7.02, 7.79, 5.769], [5.611, 9.283, 12.043], [4.0, 1.043, 11.787], [7.302, 1.797, 8.238], [9.795, 8.666, 9.776], [4.41, 7.724, 5.408], [0.564, 7.515, 6.239], [6.852, 8.464, 11.376], [9.622, 7.086, 5.612], [4.414, 2.258, 5.103], [3.18, 2.142, 10.906], [9.529, 0.538, 11.262], [1.221, 1.483, 8.725], [6.127, 2.892, 8.278], [3.434, 6.524, 5.889], [2.463, 6.329, 15.828], [3.928, 3.719, 7.226], [5.436, 10.142, 5.495], [4.317, 1.161, 7.444], [8.194, 6.815, 6.363], [3.628, 3.622, 5.637], [8.135, 2.38, 6.954], [1.855, 7.492, 13.465], [0.884, 2.815, 6.221], [3.536, 6.479, 7.499], [10.132, 1.432, 8.922], [1.424, 10.497, 6.301], [8.848, 4.271, 8.467], [2.868, 0.084, 5.564], [5.616, 8.594, 6.058], [9.757, 3.316, 10.749], [0.703, 9.109, 5.982], [6.588, 6.904, 11.452], [2.756, 3.372, 11.885], [4.748, 10.101, 9.749], [10.112, 3.799, 6.133], [4.094, 2.578, 9.693], [3.915, 6.114, 9.032], [1.507, 2.741, 7.738], [5.546, 5.738, 9.179], [8.288, 8.85, 12.023], [4.347, 10.002, 11.32], [3.744, 7.071, 10.382], [1.179, 4.173, 14.347], [8.137, 6.672, 18.277], [9.582, 1.709, 22.248], [7.834, 11.093, 21.961], [9.655, 1.862, 20.029], [6.082, 10.771, 23.773], [7.833, 8.369, 21.769], [7.829, 3.12, 21.762], [0.578, 3.484, 16.034], [6.196, 4.352, 19.69], [7.973, 4.012, 17.878], [4.331, 9.624, 23.35], [9.637, 7.179, 20.222], [4.016, 10.325, 19.122], [0.83, 9.625, 23.354], [0.83, 5.847, 21.964], [4.307, 2.262, 18.168], [4.331, 11.094, 21.958], [7.83, 4.37, 23.348], [2.534, 3.895, 16.674], [7.832, 5.844, 21.961], [2.473, 4.598, 19.598], [7.822, 8.191, 19.626], [2.582, 3.078, 23.717], [2.586, 8.329, 23.726], [9.283, 2.288, 16.48], [6.081, 6.958, 22.252], [2.582, 2.058, 20.115], [9.795, 11.199, 18.135], [0.029, 10.247, 16.468], [4.329, 5.846, 21.962], [6.078, 8.33, 23.721], [6.08, 3.078, 23.715], [2.598, 7.596, 20.128], [6.253, 4.346, 16.268], [4.327, 8.371, 21.766], [1.103, 10.27, 19.074], [4.329, 3.12, 21.761], [9.577, 3.077, 23.72], [0.83, 11.095, 21.961], [2.58, 1.709, 22.246], [0.828, 8.373, 21.771], [9.274, 9.418, 19.014], [7.833, 2.96, 19.626], [7.832, 9.623, 23.352], [2.378, 5.779, 17.718], [2.58, 10.771, 23.774], [0.827, 3.122, 21.764], [4.33, 4.37, 23.347], [9.583, 10.77, 23.777], [9.578, 8.328, 23.73], [0.733, 8.436, 19.648], [9.58, 6.96, 22.255], [0.798, 3.368, 19.618], [0.829, 4.373, 23.35], [6.083, 1.707, 22.246], [2.58, 6.961, 22.254], [5.788, 11.161, 18.219], [6.348, 9.466, 19.209], [6.048, 7.05, 16.675], [6.012, 1.867, 20.099], [4.448, 3.416, 16.507], [4.418, 8.45, 19.633], [4.267, 3.553, 19.734], [6.08, 5.519, 23.775], [5.991, 7.105, 20.024], [7.757, 1.267, 18.336], [9.54, 4.418, 19.906], [4.409, 4.989, 17.99], [9.58, 5.518, 23.777], [6.486, 5.467, 17.975], [2.579, 5.519, 23.777], [3.428, 5.532, 13.401], [2.762, 3.772, 13.628], [4.276, 2.951, 14.499], [1.913, 9.908, 14.155], [3.76, 7.695, 17.796], [3.521, 5.373, 11.329], [5.78, 1.673, 16.255], [4.799, 8.109, 16.389], [0.482, 4.686, 17.81], [2.519, 0.863, 18.589], [1.189, 1.767, 15.128], [5.383, 9.635, 16.702], [4.173, 7.839, 14.766], [8.107, 3.523, 16.018], [0.911, 2.095, 18.017], [2.718, 10.817, 16.758], [1.453, 10.701, 15.617], [7.442, 2.842, 14.477], [5.914, 1.997, 14.504], [9.208, 4.638, 15.557], [5.192, 4.701, 11.609], [6.092, 0.702, 13.647], [9.766, 5.858, 18.699], [0.784, 7.067, 18.216]]}, "run_times": ["melt and quench of 2 cells with the learned potential PET-MAD, 64 runs (168 atoms): 2,579 to 6,578 s each on 4 vCPUs (AMD EPYC, Intel Xeon).", "r²SCAN relaxation, 128 runs (168 atoms): 126 to 1,663 s each on 16 vCPUs (AMD EPYC, Intel Xeon).", "HSE06 single point, 4 runs (168 atoms): 616 to 1,709 s each on 16 vCPUs (AMD EPYC, Intel Xeon)."]}